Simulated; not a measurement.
{"formula": "WNiIr", "space_group": "Imm2", "property": "orbital make-up of the electronic states", "method": {"name": "r²SCAN, with Löwdin's projections of the states", "program": "our DFT code", "known_error": "In our tests on 61 crystals, our DFT code and VASP agreed within 0.05 eV on a centre and 1 point on a share nine times in ten, but another choice of orbitals often changes a share by 10 to 60% of itself, and typically moves a centre by 0.1 eV, or by 0.3 for an early metal's d and 0.7 for a metal's p."}, "notes": ["Our DFT code projects the states on free atoms' orbitals, made orthogonal by Löwdin's method, and our own script averages over energy, so counts and shares are approximate.", "A shell's centre is the mean energy of the middle 80% of its filled states, over all its element's atoms, and its marks are the means around their 10% and 90% points. Its count includes its share of the bonds, so a formally empty shell has one too.", "Energies are from the Fermi level, and states are counted down to −12 eV, or −17 for W 5d. A shell may have gaps between its marks, so its centre is a mean and needn't be a level. Weight in a distant band can pull a mark far out, and the centre too.", "Densities of states are of both spins, and are converged to about 5%, except beside narrow peaks and in dips. Those at the Fermi level are averaged over about 0.1 eV, so beside a steep edge they take in its tail.", "The rest of the states lies in shells that aren't named, such as most elements' outer s, or in no orbital, as between the atoms. Most metals' empty p shells aren't projected on, so their neighbours' counts and shares take in part of that weight.", "These states are calculated without spin–orbit coupling, which would split Ir 5d and W 5d."], "structure": {"cell": {"a": 2.731, "b": 3.714, "c": 7.995}, "sites": [["W", "2a", 0, 0, 0], ["Ni", "2a", 0, 0, 0.3355], ["Ir", "2a", 0, 0, 0.6702]], "relaxed_in": "r²SCAN", "starting_structure": "a calculated one from the Alexandria database"}, "values": {"filled_shells": {"W 5d": {"electrons_per_atom": 4.9, "centre_eV": -3.33, "lower_mark_eV": -6.0, "upper_mark_eV": -0.8}, "Ni 3d": {"electrons_per_atom": 8.8, "centre_eV": -1.9, "lower_mark_eV": -4.0, "upper_mark_eV": -0.6}, "Ir 5d": {"electrons_per_atom": 7.9, "centre_eV": -3.65, "lower_mark_eV": -5.9, "upper_mark_eV": -0.9}}, "states_at_the_fermi_level_per_eV_per_atom": 0.62, "mean_states_per_eV_per_atom_in_ranges_from_the_fermi_level": {"−1.5 to 0 eV": 1.36, "−0.3 to 0 eV": 0.82, "0 to 0.3 eV": 0.51, "0 to 1.5 eV": 0.53}, "shares_at_the_fermi_level_percent": {"Ni 3d": 37, "W 5d": 33, "Ir 5d": 21, "the rest": 10}, "states_at_the_fermi_level_per_eV_per_atom_of_its_element": {"W 5d": 0.6, "Ni 3d": 0.68, "Ir 5d": 0.39}}, "ground_state": {"method": "r²SCAN", "program": "our DFT code", "energy_above_hull_meV_per_atom": 45, "magnetic_order": "none"}, "notes_on_the_results": {"notes": ["Within 1.5 eV of the Fermi level the density of states, per eV and atom and averaged over about 0.1 eV, is highest (1.77) at −0.85 eV. Within 1.5 eV of the Fermi level it is lowest (0.45) at +0.35 eV."]}, "run_times": {"this_property": ["Our DFT code, r²SCAN single point with density of states (3 atoms, 14×14×14 k-mesh, 25×25×25 k-mesh for the density of states): 23 s on 16 vCPUs (AMD EPYC)."]}}